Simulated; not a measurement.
{"material": "amorphous Tm₀.₅Zn₀.₅O₀.₉₁N₀.₂₃ on 4H-SiC", "family": "amorphous insulators on GaN and silicon carbide", "design": {"channel": "4H-SiC", "host": "Tm", "guest": "Zn", "share": 0.5, "nitrogen": 0.2}, "what": "one periodic stack of amorphous Tm₀.₅Zn₀.₅O₀.₉₁N₀.₂₃ and 4H-SiC(0001), with two interfaces", "formula": "Tm26Zn26C120H24N14O56Si120", "method": "Quenched from the melt with the learned potential PET-MAD, and partly relaxed in r²SCAN (our DFT code) with the channel's inner planes held. The barriers use this stack's line-up, HSE06 edges for the channel, and dielectric-dependent PBE0 edges for the vibrating glass. The channel is two mirrored halves, whose backs are capped with hydrogen and face each other across a gap.", "check_against_measurements": {"summary": "Barriers for holes were compared with 18 photoemission values from three groups, mostly of simple oxides on GaN. A change of insulator within one group's values was 0.63 eV off, against 1.03 eV for predicting no change, but among the metal oxides alone it was hardly better than predicting no change. Barriers for electrons failed the same check (1.6 eV off, no better than no change), and oxynitrides, the interface's own dipole and the other properties are unchecked.", "properties": {"barrier for holes": {"bar": "missed, with an error in a change of 0.63 eV, where 0.5 was allowed and predicting no change gives 1.03", "least_change_taken_as_resolved": "0.65 eV"}}, "failed": {"barrier for electrons": "an error in a change of 1.63 eV, against a bar of 0.50 and 1.60 for predicting no change"}}, "known_limit": "Against 12 measured cases on GaN and SiC, ten of this method's conduction edges were within about 0.8 eV, as often high as low. MgO's was about 3 eV too low, and that of an oxide of Al and Ti 1.5 eV too high. So a change in the barrier for electrons between insulators was no better than predicting none. Where our DFT code holds a lanthanide's 4f shell in the core, it uses pslibrary's PAW files with an added f projector. That projector was set by agreement with VASP, so a repeat in VASP isn't wholly independent.", "caveats": ["The learned potential treated Tm as Lu. DFT has Tm with its 4f shell in the core, so the edges leave out any 4f levels.", "By our own rule, a cell is partly crystallised if its cations' strongest Bragg peak is over half a perfect crystal's. Glassy ones have 0.15 to 0.4 of it, and some lie between.", "The hybrid's gaps of these glasses can miss those of real films by about 2 eV either way. Silica's is 9.9 eV against a measured 8.9 (Afanas'ev and Stesmans, 2000), and MgO's barriers on GaN are 2.3 eV for holes and 0.1 for electrons, against a measured 1.2 and 2.8 (Supardan and colleagues, 2019)."], "quench_ps": 14.1, "partly_crystallised": false, "strongest_bragg_peak_of_the_cations": 0.221, "barriers_ev": {"electrons": -0.867, "holes": 1.049}, "r2scan_gap_at_one_k_point_ev": 0.865, "largest_force_left_ev_angstrom": 0.312, "structure_from_learned_potential": {"lattice_angstrom": [[9.228, 5.328, 0.0], [-9.228, 5.328, 0.0], [0.0, 0.0, 46.516]], "sites_fractional": [["Si", 0.9987, 0.501, 0.5897], ["Si", 0.165, 0.8331, 0.5914], ["Si", 0.9947, 0.996, 0.5876], ["Si", 0.1646, 0.3302, 0.5875], ["Si", 0.3328, 0.6667, 0.5915], ["Si", 0.3302, 0.1676, 0.5899], ["Si", 0.5003, 0.5011, 0.589], ["Si", 0.6661, 0.832, 0.5911], ["Si", 0.5001, 0.0006, 0.5898], ["Si", 0.664, 0.3338, 0.5909], ["Si", 0.833, 0.6655, 0.5893], ["Si", 0.828, 0.1659, 0.5906], ["C", 0.1662, 0.6671, 0.5766], ["C", 0.3327, 0.0007, 0.577], ["C", 0.1643, 0.1643, 0.5751], ["C", 0.3321, 0.4996, 0.5761], ["C", 0.4993, 0.8334, 0.5767], ["C", 0.4984, 0.3331, 0.5764], ["C", 0.6668, 0.667, 0.576], ["C", 0.8291, 0.0004, 0.5761], ["C", 0.6644, 0.1678, 0.5765], ["C", 0.8308, 0.4978, 0.5762], ["C", 0.9989, 0.8309, 0.5755], ["C", 0.9971, 0.3319, 0.5764], ["Si", 0.1668, 0.6671, 0.5358], ["Si", 0.3331, 0.9998, 0.5357], ["Si", 0.1666, 0.1662, 0.5347], ["Si", 0.3332, 0.5004, 0.5352], ["Si", 0.4997, 0.8333, 0.5357], ["Si", 0.4999, 0.3331, 0.5354], ["Si", 0.6668, 0.6671, 0.5353], ["Si", 0.8319, 0.0, 0.5354], ["Si", 0.6662, 0.1669, 0.5355], ["Si", 0.8327, 0.4995, 0.5354], ["Si", 0.9999, 0.8324, 0.5351], ["Si", 0.9992, 0.333, 0.5353], ["C", 0.1667, 0.5, 0.5216], ["C", 0.3333, 0.8333, 0.5216], ["C", 0.1667, 1.0, 0.5216], ["C", 0.3333, 0.3333, 0.5216], ["C", 0.5, 0.6667, 0.5216], ["C", 0.5, 0.1667, 0.5216], ["C", 0.6667, 0.5, 0.5216], ["C", 0.8333, 0.8333, 0.5216], ["C", 0.6667, 1.0, 0.5216], ["C", 0.8333, 0.3333, 0.5216], ["C", 0.0, 0.6667, 0.5216], ["C", 0.0, 0.1667, 0.5216], ["Si", 0.1667, 0.5, 0.4809], ["Si", 0.3333, 0.8333, 0.4809], ["Si", 0.1667, 1.0, 0.4809], ["Si", 0.3333, 0.3333, 0.4809], ["Si", 0.5, 0.6667, 0.4809], ["Si", 0.5, 0.1667, 0.4809], ["Si", 0.6667, 0.5, 0.4809], ["Si", 0.8333, 0.8333, 0.4809], ["Si", 0.6667, 1.0, 0.4809], ["Si", 0.8333, 0.3333, 0.4809], ["Si", 0.0, 0.6667, 0.4809], ["Si", 0.0, 0.1667, 0.4809], ["C", 0.1667, 0.6667, 0.4673], ["C", 0.3333, 0.0, 0.4673], ["C", 0.1667, 0.1667, 0.4673], ["C", 0.3333, 0.5, 0.4673], ["C", 0.5, 0.8333, 0.4673], ["C", 0.5, 0.3333, 0.4673], ["C", 0.6667, 0.6667, 0.4673], ["C", 0.8333, 0.0, 0.4673], ["C", 0.6667, 0.1667, 0.4673], ["C", 0.8333, 0.5, 0.4673], ["C", 0.0, 0.8333, 0.4673], ["C", 0.0, 0.3333, 0.4673], ["Si", 0.1667, 0.6667, 0.4267], ["Si", 0.3333, 0.0, 0.4267], ["Si", 0.1667, 0.1667, 0.4267], ["Si", 0.3333, 0.5, 0.4267], ["Si", 0.5, 0.8333, 0.4267], ["Si", 0.5, 0.3333, 0.4267], ["Si", 0.6667, 0.6667, 0.4267], ["Si", 0.8333, 0.0, 0.4267], ["Si", 0.6667, 0.1667, 0.4267], ["Si", 0.8333, 0.5, 0.4267], ["Si", 0.0, 0.8333, 0.4267], ["Si", 0.0, 0.3333, 0.4267], ["C", 1.0, 0.5, 0.4133], ["C", 0.1667, 0.8333, 0.4133], ["C", 0.0, 0.0, 0.4133], ["C", 0.1667, 0.3333, 0.4133], ["C", 0.3333, 0.6667, 0.4133], ["C", 0.3333, 0.1667, 0.4133], ["C", 0.5, 0.5, 0.4133], ["C", 0.6667, 0.8333, 0.4133], ["C", 0.5, 1.0, 0.4133], ["C", 0.6667, 0.3333, 0.4133], ["C", 0.8333, 0.6667, 0.4133], ["C", 0.8333, 0.1667, 0.4133], ["Si", 1.0, 0.5, 0.3726], ["Si", 0.1667, 0.8333, 0.3726], ["Si", 0.0, 0.0, 0.3726], ["Si", 0.1667, 0.3333, 0.3726], ["Si", 0.3333, 0.6667, 0.3726], ["Si", 0.3333, 0.1667, 0.3726], ["Si", 0.5, 0.5, 0.3726], ["Si", 0.6667, 0.8333, 0.3726], ["Si", 0.5, 1.0, 0.3726], ["Si", 0.6667, 0.3333, 0.3726], ["Si", 0.8333, 0.6667, 0.3726], ["Si", 0.8333, 0.1667, 0.3726], ["C", 0.1667, 0.6667, 0.3591], ["C", 0.3333, 0.0, 0.3591], ["C", 0.1667, 0.1667, 0.3591], ["C", 0.3333, 0.5, 0.3591], ["C", 0.5, 0.8333, 0.3591], ["C", 0.5, 0.3333, 0.3591], ["C", 0.6667, 0.6667, 0.3591], ["C", 0.8333, 0.0, 0.3591], ["C", 0.6667, 0.1667, 0.3591], ["C", 0.8333, 0.5, 0.3591], ["C", 0.0, 0.8333, 0.3591], ["C", 0.0, 0.3333, 0.3591], ["H", 0.1667, 0.6667, 0.3361], ["H", 0.3333, 0.0, 0.3361], ["H", 0.1667, 0.1667, 0.3361], ["H", 0.3333, 0.5, 0.3361], ["H", 0.5, 0.8333, 0.3361], ["H", 0.5, 0.3333, 0.3361], ["H", 0.6667, 0.6667, 0.3361], ["H", 0.8333, 0.0, 0.3361], ["H", 0.6667, 0.1667, 0.3361], ["H", 0.8333, 0.5, 0.3361], ["H", 0.0, 0.8333, 0.3361], ["H", 0.0, 0.3333, 0.3361], ["Si", 0.0015, 0.5031, 0.9978], ["Si", 0.1681, 0.8367, 0.9996], ["Si", 0.0015, 0.0016, 0.0002], ["Si", 0.167, 0.3368, 0.0005], ["Si", 0.3369, 0.6727, 0.9993], ["Si", 0.3333, 0.1701, 0.0006], ["Si", 0.501, 0.5015, 0.9991], ["Si", 0.6649, 0.8369, 0.9987], ["Si", 0.5003, 0.0031, 0.0007], ["Si", 0.668, 0.3374, 0.9993], ["Si", 0.8365, 0.6701, 0.9998], ["Si", 0.8364, 0.1667, 0.0002], ["C", 0.1682, 0.6691, 0.013], ["C", 0.334, 0.0039, 0.0142], ["C", 0.1671, 0.1698, 0.0141], ["C", 0.336, 0.5043, 0.0134], ["C", 0.5012, 0.8366, 0.0141], ["C", 0.5007, 0.3358, 0.0136], ["C", 0.6676, 0.6697, 0.0125], ["C", 0.833, 0.9994, 0.0139], ["C", 0.6689, 0.1699, 0.0133], ["C", 0.8351, 0.5031, 0.0134], ["C", 0.0014, 0.8348, 0.0138], ["C", 0.0005, 0.3366, 0.0136], ["Si", 0.1667, 0.6672, 0.0535], ["Si", 0.3328, 0.0, 0.0542], ["Si", 0.1666, 0.1672, 0.0541], ["Si", 0.334, 0.5009, 0.0538], ["Si", 0.5003, 0.8337, 0.054], ["Si", 0.5002, 0.3338, 0.0539], ["Si", 0.6668, 0.6673, 0.0534], ["Si", 0.8329, 0.9995, 0.054], ["Si", 0.6672, 0.1674, 0.0538], ["Si", 0.8339, 0.5005, 0.0536], ["Si", 0.0006, 0.8333, 0.054], ["Si", 1.0, 0.3342, 0.0538], ["C", 0.1667, 0.5, 0.0675], ["C", 0.3333, 0.8333, 0.0675], ["C", 0.1667, 1.0, 0.0675], ["C", 0.3333, 0.3333, 0.0675], ["C", 0.5, 0.6667, 0.0675], ["C", 0.5, 0.1667, 0.0675], ["C", 0.6667, 0.5, 0.0675], ["C", 0.8333, 0.8333, 0.0675], ["C", 0.6667, 1.0, 0.0675], ["C", 0.8333, 0.3333, 0.0675], ["C", 0.0, 0.6667, 0.0675], ["C", 0.0, 0.1667, 0.0675], ["Si", 0.1667, 0.5, 0.1083], ["Si", 0.3333, 0.8333, 0.1083], ["Si", 0.1667, 1.0, 0.1083], ["Si", 0.3333, 0.3333, 0.1083], ["Si", 0.5, 0.6667, 0.1083], ["Si", 0.5, 0.1667, 0.1083], ["Si", 0.6667, 0.5, 0.1083], ["Si", 0.8333, 0.8333, 0.1083], ["Si", 0.6667, 1.0, 0.1083], ["Si", 0.8333, 0.3333, 0.1083], ["Si", 0.0, 0.6667, 0.1083], ["Si", 0.0, 0.1667, 0.1083], ["C", 0.1667, 0.6667, 0.1218], ["C", 0.3333, 0.0, 0.1218], ["C", 0.1667, 0.1667, 0.1218], ["C", 0.3333, 0.5, 0.1218], ["C", 0.5, 0.8333, 0.1218], ["C", 0.5, 0.3333, 0.1218], ["C", 0.6667, 0.6667, 0.1218], ["C", 0.8333, 0.0, 0.1218], ["C", 0.6667, 0.1667, 0.1218], ["C", 0.8333, 0.5, 0.1218], ["C", 0.0, 0.8333, 0.1218], ["C", 0.0, 0.3333, 0.1218], ["Si", 0.1667, 0.6667, 0.1624], ["Si", 0.3333, 0.0, 0.1624], ["Si", 0.1667, 0.1667, 0.1624], ["Si", 0.3333, 0.5, 0.1624], ["Si", 0.5, 0.8333, 0.1624], ["Si", 0.5, 0.3333, 0.1624], ["Si", 0.6667, 0.6667, 0.1624], ["Si", 0.8333, 0.0, 0.1624], ["Si", 0.6667, 0.1667, 0.1624], ["Si", 0.8333, 0.5, 0.1624], ["Si", 0.0, 0.8333, 0.1624], ["Si", 0.0, 0.3333, 0.1624], ["C", 1.0, 0.5, 0.1758], ["C", 0.1667, 0.8333, 0.1758], ["C", 0.0, 0.0, 0.1758], ["C", 0.1667, 0.3333, 0.1758], ["C", 0.3333, 0.6667, 0.1758], ["C", 0.3333, 0.1667, 0.1758], ["C", 0.5, 0.5, 0.1758], ["C", 0.6667, 0.8333, 0.1758], ["C", 0.5, 1.0, 0.1758], ["C", 0.6667, 0.3333, 0.1758], ["C", 0.8333, 0.6667, 0.1758], ["C", 0.8333, 0.1667, 0.1758], ["Si", 1.0, 0.5, 0.2165], ["Si", 0.1667, 0.8333, 0.2165], ["Si", 0.0, 0.0, 0.2165], ["Si", 0.1667, 0.3333, 0.2165], ["Si", 0.3333, 0.6667, 0.2165], ["Si", 0.3333, 0.1667, 0.2165], ["Si", 0.5, 0.5, 0.2165], ["Si", 0.6667, 0.8333, 0.2165], ["Si", 0.5, 1.0, 0.2165], ["Si", 0.6667, 0.3333, 0.2165], ["Si", 0.8333, 0.6667, 0.2165], ["Si", 0.8333, 0.1667, 0.2165], ["C", 0.1667, 0.6667, 0.2301], ["C", 0.3333, 0.0, 0.2301], ["C", 0.1667, 0.1667, 0.2301], ["C", 0.3333, 0.5, 0.2301], ["C", 0.5, 0.8333, 0.2301], ["C", 0.5, 0.3333, 0.2301], ["C", 0.6667, 0.6667, 0.2301], ["C", 0.8333, 0.0, 0.2301], ["C", 0.6667, 0.1667, 0.2301], ["C", 0.8333, 0.5, 0.2301], ["C", 0.0, 0.8333, 0.2301], ["C", 0.0, 0.3333, 0.2301], ["H", 0.1667, 0.6667, 0.2531], ["H", 0.3333, 0.0, 0.2531], ["H", 0.1667, 0.1667, 0.2531], ["H", 0.3333, 0.5, 0.2531], ["H", 0.5, 0.8333, 0.2531], ["H", 0.5, 0.3333, 0.2531], ["H", 0.6667, 0.6667, 0.2531], ["H", 0.8333, 0.0, 0.2531], ["H", 0.6667, 0.1667, 0.2531], ["H", 0.8333, 0.5, 0.2531], ["H", 0.0, 0.8333, 0.2531], ["H", 0.0, 0.3333, 0.2531], ["O", 0.876, 0.6915, 0.7434], ["O", 0.9971, 0.4973, 0.6251], ["Zn", 0.196, 0.9529, 0.819], ["O", 0.3153, 0.8612, 0.8151], ["N", 0.336, 0.7207, 0.6889], ["Zn", 0.8319, 0.9822, 0.8142], ["Tm", 0.2917, 0.889, 0.7119], ["O", 0.0006, 0.0515, 0.9031], ["O", 0.9026, 0.9918, 0.7459], ["O", 0.9971, 0.8414, 0.8019], ["Tm", 0.4909, 0.8715, 0.9325], ["N", 0.9736, 0.2002, 0.8002], ["O", 0.7436, 0.7541, 0.9083], ["O", 0.6657, 0.787, 0.7893], ["Tm", 0.3275, 0.4791, 0.6512], ["Zn", 0.6747, 0.4135, 0.8467], ["Tm", 0.7828, 0.2754, 0.8031], ["Tm", 0.8303, 0.943, 0.699], ["O", 0.842, 0.16, 0.9656], ["O", 0.1609, 0.3183, 0.6238], ["N", 0.3388, 0.6648, 0.6284], ["O", 0.7635, 0.4424, 0.9109], ["N", 0.496, 0.2864, 0.8666], ["O", 0.3279, 0.1658, 0.9654], ["O", 0.8319, 0.6603, 0.6248], ["O", 0.3275, 0.5963, 0.7495], ["Tm", 0.6761, 0.6622, 0.7548], ["N", 0.1618, 0.2993, 0.7323], ["Zn", 0.9483, 0.6529, 0.8172], ["O", 0.8339, 0.6107, 0.8523], ["Zn", 0.4551, 0.7409, 0.7197], ["N", 0.5219, 0.4234, 0.7512], ["Zn", 0.7585, 0.3121, 0.7245], ["Zn", 0.5024, 0.6619, 0.8123], ["Tm", 0.6478, 0.1835, 0.6602], ["O", 0.6658, 0.8278, 0.626], ["Zn", 0.1531, 0.2132, 0.8165], ["O", 0.6735, 0.3477, 0.9647], ["O", 0.6462, 0.8056, 0.7293], ["Zn", 0.8832, 0.6116, 0.703], ["O", 0.6841, 0.195, 0.7582], ["Tm", 0.6636, 0.9729, 0.7625], ["O", 0.0763, 0.7477, 0.6875], ["Zn", 0.3211, 0.3181, 0.9443], ["Tm", 0.931, 0.5035, 0.8787], ["Tm", 0.9581, 0.8666, 0.8784], ["N", 0.0585, 0.0455, 0.6808], ["Zn", 0.0246, 0.6853, 0.9447], ["N", 0.7166, 0.3974, 0.6911], ["O", 0.1526, 0.7729, 0.7511], ["Zn", 0.9677, 0.5824, 0.7598], ["O", 0.9995, 0.3714, 0.9056], ["O", 0.2755, 0.067, 0.7368], ["Zn", 0.4611, 0.1257, 0.8883], ["Zn", 0.324, 0.0059, 0.6443], ["O", 0.7991, 0.3026, 0.8517], ["O", 0.6031, 0.3105, 0.8071], ["O", 0.3446, 0.684, 0.9645], ["Tm", 0.156, 0.489, 0.7157], ["O", 0.7077, 0.059, 0.9137], ["O", 0.0375, 0.7322, 0.9042], ["O", 0.325, 0.6946, 0.9056], ["Zn", 0.0223, 0.1938, 0.76], ["Tm", 0.2435, 0.1949, 0.7046], ["Zn", 0.1369, 0.1431, 0.6442], ["Tm", 0.4609, 0.2067, 0.7688], ["Tm", 0.0557, 0.9095, 0.7588], ["O", 0.5028, 0.501, 0.6246], ["O", 0.5081, 0.0098, 0.6264], ["N", 0.1629, 0.8352, 0.6285], ["O", 0.8437, 0.6752, 0.9645], ["O", 0.4259, 0.065, 0.6805], ["O", 0.8178, 0.1757, 0.6264], ["Zn", 0.3422, 0.4214, 0.7511], ["Tm", 0.9832, 0.8378, 0.6538], ["O", 0.4847, 0.9991, 0.9664], ["O", 0.9586, 0.461, 0.7285], ["O", 0.1632, 0.9456, 0.8602], ["O", 0.1355, 0.615, 0.8586], ["O", 0.3202, 0.1699, 0.6255], ["Zn", 0.0944, 0.2494, 0.8927], ["Tm", 0.2802, 0.7288, 0.7791], ["O", 0.6591, 0.3375, 0.6269], ["O", 0.6554, 0.843, 0.9637], ["O", 0.1895, 0.3122, 0.8537], ["N", 0.0062, 0.5061, 0.9612], ["Tm", 0.667, 0.5171, 0.6533], ["N", 0.972, 0.5084, 0.7971], ["Zn", 0.5611, 0.4045, 0.7114], ["O", 0.4206, 0.4003, 0.6836], ["Tm", 0.1593, 0.6569, 0.6538], ["O", 0.0011, 0.9971, 0.966], ["O", 0.8191, 0.9433, 0.8552], ["O", 0.6676, 0.0317, 0.8112], ["Tm", 0.5212, 0.847, 0.6531], ["O", 0.6933, 0.0217, 0.6814], ["O", 0.4475, 0.8955, 0.7507], ["Tm", 0.2826, 0.5443, 0.8629], ["Zn", 0.0918, 0.4214, 0.8032], ["Zn", 0.3758, 0.341, 0.8823], ["O", 0.7864, 0.7242, 0.6817], ["Zn", 0.9874, 0.323, 0.6428], ["Tm", 0.8476, 0.9856, 0.9368], ["Zn", 0.6465, 0.7578, 0.8752], ["N", 0.4966, 0.7159, 0.851], ["O", 0.9874, 0.9893, 0.6223], ["O", 0.5057, 0.989, 0.8686], ["Tm", 0.1938, 0.5118, 0.9348], ["Tm", 0.7341, 0.0888, 0.8678], ["Tm", 0.8175, 0.3084, 0.9371], ["Zn", 0.2684, 0.9671, 0.9519], ["Tm", 0.247, 0.8209, 0.8797], ["O", 0.1751, 0.3456, 0.9659], ["Tm", 0.6824, 0.555, 0.934], ["Zn", 0.4121, 0.2195, 0.83], ["N", 0.2937, 0.3999, 0.9095], ["Zn", 0.4878, 0.8864, 0.8325], ["O", 0.5033, 0.493, 0.964], ["O", 0.1202, 0.4336, 0.6718], ["O", 0.3594, 0.9783, 0.9159], ["O", 0.2911, 0.5532, 0.8101], ["N", 0.2765, 0.147, 0.8]]}, "structure_after_r2scan": {"lattice_angstrom": [[9.228, 5.328, 0.0], [-9.228, 5.328, 0.0], [0.0, 0.0, 46.516]], "sites_fractional": [["Si", 0.9979, 0.4985, 0.589], ["Si", 0.1645, 0.8312, 0.5905], ["Si", 0.9946, 0.9951, 0.5874], ["Si", 0.1654, 0.3291, 0.5874], ["Si", 0.3328, 0.6651, 0.5908], ["Si", 0.3304, 0.1657, 0.5892], ["Si", 0.499, 0.4992, 0.5886], ["Si", 0.6657, 0.8307, 0.5904], ["Si", 0.5003, 0.9995, 0.5889], ["Si", 0.6638, 0.3321, 0.59], ["Si", 0.8316, 0.6636, 0.5886], ["Si", 0.8281, 0.1645, 0.5898], ["C", 0.1655, 0.6652, 0.5761], ["C", 0.3327, 0.9992, 0.5764], ["C", 0.1641, 0.1631, 0.5749], ["C", 0.3319, 0.4981, 0.5757], ["C", 0.4995, 0.8324, 0.5762], ["C", 0.4981, 0.3318, 0.5759], ["C", 0.6657, 0.6654, 0.5757], ["C", 0.8294, 0.9991, 0.5758], ["C", 0.6646, 0.1667, 0.5759], ["C", 0.8308, 0.4968, 0.5757], ["C", 0.998, 0.8298, 0.5752], ["C", 0.9976, 0.3304, 0.576], ["Si", 0.1666, 0.6666, 0.5356], ["Si", 0.3331, 0.9996, 0.5355], ["Si", 0.1665, 0.166, 0.5347], ["Si", 0.3332, 0.5, 0.5351], ["Si", 0.4998, 0.833, 0.5355], ["Si", 0.4998, 0.3329, 0.5353], ["Si", 0.6665, 0.6667, 0.5352], ["Si", 0.8319, 0.9998, 0.5353], ["Si", 0.6663, 0.1667, 0.5352], ["Si", 0.8327, 0.4993, 0.5352], ["Si", 0.9997, 0.8322, 0.535], ["Si", 0.9993, 0.3326, 0.5352], ["C", 0.1667, 0.5, 0.5216], ["C", 0.3333, 0.8333, 0.5216], ["C", 0.1667, 1.0, 0.5216], ["C", 0.3333, 0.3333, 0.5216], ["C", 0.5, 0.6667, 0.5216], ["C", 0.5, 0.1667, 0.5216], ["C", 0.6667, 0.5, 0.5216], ["C", 0.8333, 0.8333, 0.5216], ["C", 0.6667, 1.0, 0.5216], ["C", 0.8333, 0.3333, 0.5216], ["C", 0.0, 0.6667, 0.5216], ["C", 0.0, 0.1667, 0.5216], ["Si", 0.1667, 0.5, 0.4809], ["Si", 0.3333, 0.8333, 0.4809], ["Si", 0.1667, 1.0, 0.4809], ["Si", 0.3333, 0.3333, 0.4809], ["Si", 0.5, 0.6667, 0.4809], ["Si", 0.5, 0.1667, 0.4809], ["Si", 0.6667, 0.5, 0.4809], ["Si", 0.8333, 0.8333, 0.4809], ["Si", 0.6667, 1.0, 0.4809], ["Si", 0.8333, 0.3333, 0.4809], ["Si", 0.0, 0.6667, 0.4809], ["Si", 0.0, 0.1667, 0.4809], ["C", 0.1667, 0.6667, 0.4673], ["C", 0.3333, 0.0, 0.4673], ["C", 0.1667, 0.1667, 0.4673], ["C", 0.3333, 0.5, 0.4673], ["C", 0.5, 0.8333, 0.4673], ["C", 0.5, 0.3333, 0.4673], ["C", 0.6667, 0.6667, 0.4673], ["C", 0.8333, 0.0, 0.4673], ["C", 0.6667, 0.1667, 0.4673], ["C", 0.8333, 0.5, 0.4673], ["C", 0.0, 0.8333, 0.4673], ["C", 0.0, 0.3333, 0.4673], ["Si", 0.1667, 0.6667, 0.4267], ["Si", 0.3333, 0.0, 0.4267], ["Si", 0.1667, 0.1667, 0.4267], ["Si", 0.3333, 0.5, 0.4267], ["Si", 0.5, 0.8333, 0.4267], ["Si", 0.5, 0.3333, 0.4267], ["Si", 0.6667, 0.6667, 0.4267], ["Si", 0.8333, 0.0, 0.4267], ["Si", 0.6667, 0.1667, 0.4267], ["Si", 0.8333, 0.5, 0.4267], ["Si", 0.0, 0.8333, 0.4267], ["Si", 0.0, 0.3333, 0.4267], ["C", 1.0, 0.5, 0.4133], ["C", 0.1667, 0.8333, 0.4133], ["C", 0.0, 0.0, 0.4133], ["C", 0.1667, 0.3333, 0.4133], ["C", 0.3333, 0.6667, 0.4133], ["C", 0.3333, 0.1667, 0.4133], ["C", 0.5, 0.5, 0.4133], ["C", 0.6667, 0.8333, 0.4133], ["C", 0.5, 1.0, 0.4133], ["C", 0.6667, 0.3333, 0.4133], ["C", 0.8333, 0.6667, 0.4133], ["C", 0.8333, 0.1667, 0.4133], ["Si", 1.0, 0.5, 0.3726], ["Si", 0.1667, 0.8333, 0.3726], ["Si", 0.0, 0.0, 0.3726], ["Si", 0.1667, 0.3333, 0.3726], ["Si", 0.3333, 0.6667, 0.3726], ["Si", 0.3333, 0.1667, 0.3726], ["Si", 0.5, 0.5, 0.3726], ["Si", 0.6667, 0.8333, 0.3726], ["Si", 0.5, 1.0, 0.3726], ["Si", 0.6667, 0.3333, 0.3726], ["Si", 0.8333, 0.6667, 0.3726], ["Si", 0.8333, 0.1667, 0.3726], ["C", 0.1667, 0.6667, 0.3591], ["C", 0.3333, 0.0, 0.3591], ["C", 0.1667, 0.1667, 0.3591], ["C", 0.3333, 0.5, 0.3591], ["C", 0.5, 0.8333, 0.3591], ["C", 0.5, 0.3333, 0.3591], ["C", 0.6667, 0.6667, 0.3591], ["C", 0.8333, 0.0, 0.3591], ["C", 0.6667, 0.1667, 0.3591], ["C", 0.8333, 0.5, 0.3591], ["C", 0.0, 0.8333, 0.3591], ["C", 0.0, 0.3333, 0.3591], ["H", 0.1667, 0.6667, 0.3361], ["H", 0.3333, 0.0, 0.3361], ["H", 0.1667, 0.1667, 0.3361], ["H", 0.3333, 0.5, 0.3361], ["H", 0.5, 0.8333, 0.3361], ["H", 0.5, 0.3333, 0.3361], ["H", 0.6667, 0.6667, 0.3361], ["H", 0.8333, 0.0, 0.3361], ["H", 0.6667, 0.1667, 0.3361], ["H", 0.8333, 0.5, 0.3361], ["H", 0.0, 0.8333, 0.3361], ["H", 0.0, 0.3333, 0.3361], ["Si", 0.9981, 0.4981, 0.9974], ["Si", 0.1658, 0.8319, 0.0083], ["Si", 0.0033, 0.0023, 0.9997], ["Si", 0.1665, 0.3362, 0.0003], ["Si", 0.338, 0.6699, 0.9986], ["Si", 0.3316, 0.1697, 0.0012], ["Si", 0.5002, 0.4993, 0.9996], ["Si", 0.6655, 0.8342, 0.9986], ["Si", 0.501, 0.9994, 0.0001], ["Si", 0.6657, 0.3328, 0.9989], ["Si", 0.8335, 0.6652, 0.9992], ["Si", 0.8376, 0.1649, 0.0006], ["C", 0.1674, 0.6652, 0.0126], ["C", 0.3335, 0.0016, 0.0136], ["C", 0.1667, 0.169, 0.014], ["C", 0.3353, 0.5029, 0.0131], ["C", 0.5008, 0.8343, 0.0135], ["C", 0.5, 0.3331, 0.0136], ["C", 0.6676, 0.6675, 0.0123], ["C", 0.8339, 0.997, 0.0136], ["C", 0.6676, 0.1663, 0.0129], ["C", 0.8335, 0.5001, 0.0128], ["C", 0.999, 0.8323, 0.0136], ["C", 0.0006, 0.3354, 0.0136], ["Si", 0.1665, 0.6653, 0.0545], ["Si", 0.3339, 0.0008, 0.0551], ["Si", 0.1664, 0.1678, 0.0543], ["Si", 0.3342, 0.5007, 0.0538], ["Si", 0.5009, 0.8333, 0.0539], ["Si", 0.5002, 0.3339, 0.054], ["Si", 0.6664, 0.6665, 0.0535], ["Si", 0.8331, 0.9994, 0.0539], ["Si", 0.6674, 0.1667, 0.0537], ["Si", 0.8329, 0.4992, 0.0535], ["Si", 0.9989, 0.8328, 0.0549], ["Si", 0.9997, 0.3337, 0.0539], ["C", 0.1667, 0.5, 0.0675], ["C", 0.3333, 0.8333, 0.0675], ["C", 0.1667, 1.0, 0.0675], ["C", 0.3333, 0.3333, 0.0675], ["C", 0.5, 0.6667, 0.0675], ["C", 0.5, 0.1667, 0.0675], ["C", 0.6667, 0.5, 0.0675], ["C", 0.8333, 0.8333, 0.0675], ["C", 0.6667, 1.0, 0.0675], ["C", 0.8333, 0.3333, 0.0675], ["C", 0.0, 0.6667, 0.0675], ["C", 0.0, 0.1667, 0.0675], ["Si", 0.1667, 0.5, 0.1083], ["Si", 0.3333, 0.8333, 0.1083], ["Si", 0.1667, 1.0, 0.1083], ["Si", 0.3333, 0.3333, 0.1083], ["Si", 0.5, 0.6667, 0.1083], ["Si", 0.5, 0.1667, 0.1083], ["Si", 0.6667, 0.5, 0.1083], ["Si", 0.8333, 0.8333, 0.1083], ["Si", 0.6667, 1.0, 0.1083], ["Si", 0.8333, 0.3333, 0.1083], ["Si", 0.0, 0.6667, 0.1083], ["Si", 0.0, 0.1667, 0.1083], ["C", 0.1667, 0.6667, 0.1218], ["C", 0.3333, 0.0, 0.1218], ["C", 0.1667, 0.1667, 0.1218], ["C", 0.3333, 0.5, 0.1218], ["C", 0.5, 0.8333, 0.1218], ["C", 0.5, 0.3333, 0.1218], ["C", 0.6667, 0.6667, 0.1218], ["C", 0.8333, 0.0, 0.1218], ["C", 0.6667, 0.1667, 0.1218], ["C", 0.8333, 0.5, 0.1218], ["C", 0.0, 0.8333, 0.1218], ["C", 0.0, 0.3333, 0.1218], ["Si", 0.1667, 0.6667, 0.1624], ["Si", 0.3333, 0.0, 0.1624], ["Si", 0.1667, 0.1667, 0.1624], ["Si", 0.3333, 0.5, 0.1624], ["Si", 0.5, 0.8333, 0.1624], ["Si", 0.5, 0.3333, 0.1624], ["Si", 0.6667, 0.6667, 0.1624], ["Si", 0.8333, 0.0, 0.1624], ["Si", 0.6667, 0.1667, 0.1624], ["Si", 0.8333, 0.5, 0.1624], ["Si", 0.0, 0.8333, 0.1624], ["Si", 0.0, 0.3333, 0.1624], ["C", 1.0, 0.5, 0.1758], ["C", 0.1667, 0.8333, 0.1758], ["C", 0.0, 0.0, 0.1758], ["C", 0.1667, 0.3333, 0.1758], ["C", 0.3333, 0.6667, 0.1758], ["C", 0.3333, 0.1667, 0.1758], ["C", 0.5, 0.5, 0.1758], ["C", 0.6667, 0.8333, 0.1758], ["C", 0.5, 1.0, 0.1758], ["C", 0.6667, 0.3333, 0.1758], ["C", 0.8333, 0.6667, 0.1758], ["C", 0.8333, 0.1667, 0.1758], ["Si", 1.0, 0.5, 0.2165], ["Si", 0.1667, 0.8333, 0.2165], ["Si", 0.0, 0.0, 0.2165], ["Si", 0.1667, 0.3333, 0.2165], ["Si", 0.3333, 0.6667, 0.2165], ["Si", 0.3333, 0.1667, 0.2165], ["Si", 0.5, 0.5, 0.2165], ["Si", 0.6667, 0.8333, 0.2165], ["Si", 0.5, 1.0, 0.2165], ["Si", 0.6667, 0.3333, 0.2165], ["Si", 0.8333, 0.6667, 0.2165], ["Si", 0.8333, 0.1667, 0.2165], ["C", 0.1667, 0.6667, 0.2301], ["C", 0.3333, 0.0, 0.2301], ["C", 0.1667, 0.1667, 0.2301], ["C", 0.3333, 0.5, 0.2301], ["C", 0.5, 0.8333, 0.2301], ["C", 0.5, 0.3333, 0.2301], ["C", 0.6667, 0.6667, 0.2301], ["C", 0.8333, 0.0, 0.2301], ["C", 0.6667, 0.1667, 0.2301], ["C", 0.8333, 0.5, 0.2301], ["C", 0.0, 0.8333, 0.2301], ["C", 0.0, 0.3333, 0.2301], ["H", 0.1667, 0.6667, 0.2531], ["H", 0.3333, 0.0, 0.2531], ["H", 0.1667, 0.1667, 0.2531], ["H", 0.3333, 0.5, 0.2531], ["H", 0.5, 0.8333, 0.2531], ["H", 0.5, 0.3333, 0.2531], ["H", 0.6667, 0.6667, 0.2531], ["H", 0.8333, 0.0, 0.2531], ["H", 0.6667, 0.1667, 0.2531], ["H", 0.8333, 0.5, 0.2531], ["H", 0.0, 0.8333, 0.2531], ["H", 0.0, 0.3333, 0.2531], ["O", 0.8791, 0.6798, 0.7427], ["O", 0.9955, 0.4917, 0.6242], ["Zn", 0.2064, 0.9485, 0.8185], ["O", 0.3205, 0.8487, 0.8199], ["N", 0.3386, 0.7014, 0.6874], ["Zn", 0.8207, 0.9658, 0.8112], ["Tm", 0.2962, 0.8769, 0.7116], ["O", 0.9699, 0.0503, 0.8982], ["O", 0.9066, 0.9809, 0.7443], ["O", 0.013, 0.8284, 0.8007], ["Tm", 0.4948, 0.8606, 0.9305], ["N", 0.9654, 0.1807, 0.7983], ["O", 0.743, 0.7574, 0.908], ["O", 0.6678, 0.7729, 0.7879], ["Tm", 0.3286, 0.4811, 0.6523], ["Zn", 0.6832, 0.4212, 0.8417], ["Tm", 0.7807, 0.2572, 0.8025], ["Tm", 0.8337, 0.9356, 0.698], ["O", 0.8484, 0.1584, 0.966], ["O", 0.1645, 0.3193, 0.6235], ["N", 0.3388, 0.6633, 0.6274], ["O", 0.7889, 0.4664, 0.9138], ["N", 0.5133, 0.289, 0.8649], ["O", 0.326, 0.1672, 0.9656], ["O", 0.8292, 0.6571, 0.624], ["O", 0.3301, 0.5895, 0.7496], ["Tm", 0.6776, 0.6496, 0.7533], ["N", 0.1623, 0.2924, 0.7309], ["Zn", 0.9639, 0.6436, 0.8165], ["O", 0.8424, 0.6106, 0.8515], ["Zn", 0.456, 0.7243, 0.7188], ["N", 0.5185, 0.408, 0.7491], ["Zn", 0.7559, 0.3032, 0.7228], ["Zn", 0.5046, 0.6446, 0.8105], ["Tm", 0.653, 0.1806, 0.659], ["O", 0.6643, 0.8276, 0.6253], ["Zn", 0.1393, 0.1871, 0.8157], ["O", 0.6635, 0.3329, 0.964], ["O", 0.6486, 0.7941, 0.7276], ["Zn", 0.8885, 0.6004, 0.7024], ["O", 0.6841, 0.1887, 0.7565], ["Tm", 0.6659, 0.9669, 0.759], ["O", 0.0823, 0.7448, 0.687], ["Zn", 0.324, 0.3255, 0.9454], ["Tm", 0.9298, 0.4904, 0.8766], ["Tm", 0.9522, 0.8521, 0.8756], ["N", 0.0626, 0.0401, 0.6797], ["Zn", 0.9787, 0.6322, 0.9377], ["N", 0.7161, 0.3855, 0.6886], ["O", 0.1561, 0.7562, 0.7508], ["Zn", 0.9694, 0.5689, 0.7599], ["O", 0.9928, 0.3561, 0.9048], ["O", 0.2756, 0.0525, 0.7361], ["Zn", 0.5198, 0.1258, 0.8777], ["Zn", 0.3238, 0.0004, 0.6434], ["O", 0.8043, 0.2907, 0.8516], ["O", 0.6049, 0.3046, 0.8062], ["O", 0.3409, 0.6795, 0.9635], ["Tm", 0.1542, 0.4845, 0.7156], ["O", 0.7155, 0.0634, 0.9166], ["O", 0.0449, 0.7306, 0.9021], ["O", 0.3257, 0.6869, 0.9043], ["Zn", 0.0257, 0.1839, 0.7589], ["Tm", 0.2483, 0.1869, 0.7042], ["Zn", 0.1402, 0.142, 0.6437], ["Tm", 0.4633, 0.1954, 0.7674], ["Tm", 0.0572, 0.8948, 0.7574], ["O", 0.4992, 0.4982, 0.6241], ["O", 0.5083, 0.008, 0.6252], ["N", 0.1623, 0.8306, 0.6273], ["O", 0.8416, 0.6718, 0.9637], ["O", 0.4301, 0.046, 0.6792], ["O", 0.8169, 0.1734, 0.6256], ["Zn", 0.3405, 0.4124, 0.7513], ["Tm", 0.9839, 0.8318, 0.6527], ["O", 0.4819, 0.9918, 0.9652], ["O", 0.9529, 0.4589, 0.7259], ["O", 0.1616, 0.9419, 0.8597], ["O", 0.1342, 0.6043, 0.8575], ["O", 0.3212, 0.165, 0.6248], ["Zn", 0.1132, 0.2448, 0.8916], ["Tm", 0.2885, 0.7231, 0.7802], ["O", 0.6589, 0.3342, 0.6257], ["O", 0.6559, 0.8373, 0.9632], ["O", 0.1572, 0.3005, 0.8508], ["N", 0.0042, 0.4966, 0.9608], ["Tm", 0.663, 0.5089, 0.6524], ["N", 0.9707, 0.4899, 0.7967], ["Zn", 0.5647, 0.3939, 0.7099], ["O", 0.4266, 0.3935, 0.6818], ["Tm", 0.156, 0.6503, 0.6527], ["O", 0.0096, 0.9948, 0.9655], ["O", 0.8185, 0.9235, 0.8516], ["O", 0.658, 0.0136, 0.8044], ["Tm", 0.52, 0.8461, 0.6525], ["O", 0.7009, 0.0205, 0.6811], ["O", 0.4469, 0.8866, 0.7492], ["Tm", 0.2825, 0.5321, 0.8608], ["Zn", 0.0902, 0.4028, 0.8055], ["Zn", 0.4041, 0.3363, 0.8863], ["O", 0.7892, 0.7141, 0.6811], ["Zn", 0.9878, 0.3167, 0.6421], ["Tm", 0.8501, 0.9832, 0.9378], ["Zn", 0.6451, 0.7539, 0.8737], ["N", 0.497, 0.6983, 0.8487], ["O", 0.9887, 0.9882, 0.6221], ["O", 0.5682, 0.9875, 0.8681], ["Tm", 0.1894, 0.5067, 0.9338], ["Tm", 0.8018, 0.1021, 0.8727], ["Tm", 0.8099, 0.2936, 0.937], ["Zn", 0.3644, 0.053, 0.9428], ["Tm", 0.2485, 0.8144, 0.8767], ["O", 0.1737, 0.3445, 0.9654], ["Tm", 0.6761, 0.5603, 0.9335], ["Zn", 0.4112, 0.222, 0.8294], ["N", 0.3014, 0.3926, 0.9081], ["Zn", 0.5109, 0.883, 0.8322], ["O", 0.501, 0.4924, 0.9642], ["O", 0.1144, 0.4257, 0.6718], ["O", 0.3918, 0.9833, 0.9095], ["O", 0.2922, 0.5423, 0.8088], ["N", 0.278, 0.1398, 0.7993]]}, "definitions": "The barrier for holes is the channel's valence edge less the insulator's, and that for electrons is the insulator's conduction edge less the channel's. By our own rule, the glass's valence edge passes over one filled level for every 20 anions, which in oxides usually puts it 0.2 to 0.7 eV under the highest, and with nitrogen can put it further. Its conduction edge passes over up to as many empty levels that are spread over fewer than ten atoms.", "run_times": ["r²SCAN and HSE06 on the channel's crystal in our DFT code (8 atoms): 8 s on 16 vCPUs (Intel Xeon).", "melt, quench and vibrations of the glass with PET-MAD, 6 runs (115 atoms): 1,995 to 2,146 s each on 4 vCPUs (AMD EPYC).", "r²SCAN relaxation of the glass in our DFT code, 6 runs (115 atoms): 164 to 689 s each on 16 vCPUs (AMD EPYC, Intel Xeon).", "levels of the glass in our DFT code, once with HSE06 and twice with dielectric-dependent PBE0, 6 runs (115 atoms): 320 to 669 s each on 16 vCPUs (AMD EPYC, Intel Xeon).", "melt and quench of the insulator on the channel with PET-MAD, 10 runs (290 atoms): 926 to 1,637 s each on 16 vCPUs (AMD EPYC).", "r²SCAN relaxation of the stack in our DFT code, 10 runs (386 atoms): 389 to 880 s each on 16 vCPUs (AMD EPYC, Intel Xeon)."]}